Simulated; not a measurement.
{"formula": "Nb2MoCu", "space_group": "P4/mmm", "property": "optical response and colour of a metal", "method": {"name": "r²SCAN", "program": "dft", "known_error": "In our tests on 21 metals, its reflectance near 633 nm missed the measured one by 4 percentage points in the median, but by 19 to 28 in copper, TiN and AuAl₂, and in an earlier test by 38 in VN."}, "notes": ["The spectrum is that of independent particles, without local fields or spin–orbit coupling. The free electrons' damping isn't calculated, but taken as 0.1 eV. The transitions between bands are smeared by 0.1 eV, and their lifetimes, which would smooth peaks and dips, are left out.", "A reflectance is a flat surface's at normal incidence, and the colour is that of its mirror reflection in daylight. They and ε are means over polarisations. The film is free-standing and has that mean ε, and the sunlight is AM1.5G. The sphere is far smaller than the wavelength, and a value for a range is a mean over photon energy. The dip is the lowest clear local minimum from 390 to 750 nm, and its place is only rough.", "r²SCAN puts the filled d bands of Cu too high, so any transitions from them begin too low, in a true metal by some tenths of an eV.", "The lowest plasmon is taken as the first energy at which ε₁ rises through zero with an ε₂ under 2, or under 5 if that zero is sharp. The strongest peak of energy loss can lie far higher. Over 8 eV ε₁ often grazes zero, so the plasmon can be many eV wide, and another zero could have counted. Its energy hasn't been tested against measurement."], "structure": {"cell": {"a": 3.258, "c": 5.982}, "sites": [["Nb", "2g", 0, 0, 0.252], ["Mo", "1c", 0.5, 0.5, 0], ["Cu", "1d", 0.5, 0.5, 0.5]], "relaxed_in": "r²SCAN", "starting_structure": "a calculated one from the Alexandria database"}, "values": {"unscreened_plasma_energy_of_free_electrons_eV": 5.2, "least_unscreened_plasma_energy_over_polarisations_eV": 5.06, "polarisation_of_plasmon_and_onset": "none, as they are those of the mean ε", "lowest_plasmon_eV": 12.62, "interband_onset_eV": null, "reflectance_percent": {"450 nm": 56, "550 nm": 56, "633 nm": 59, "650 nm": 61}, "permittivity_at_633_nm": {"ε1": -1.5, "ε2": 26}, "dip_in_reflectance": {"wavelength_nm": 470, "reflectance_percent": 55}, "interband_ε2": {"0.5 eV": 60, "0.75 eV": 59, "1 eV": 45, "1.25 eV": 31, "1.5 eV": 37, "2 eV": 25, "3 eV": 25, "5 eV": 15}, "plasmonic_quality_−ε1/ε2_at_633_nm": 0.06, "colour_CIELAB": {"L*": 80, "a*": 2, "b*": 0, "C*": 2}, "sunlight_absorbed_by_an_opaque_piece_percent": 38, "daylight_through_a_10_nm_film_percent": 17, "width_of_hyperbolic_range_eV": 0.0, "absorption_of_a_small_sphere_in_water_um2_per_um3": {"400 to 700 nm": 10, "700 to 1350 nm": 3.9}, "mean_interband_ε2_from_800_to_2500_nm": 46}, "ground_state": {"method": "r²SCAN", "program": "dft", "energy_above_hull_meV_per_atom": 88, "magnetic_order": "none"}, "notes_on_the_results": {"notes": ["The free electrons' plasma energy is 5.20 eV (5.1 across c and 5.5 along c). The mean ε₁ first rises through zero at 1.26 eV, but with an ε₂ of 32 that is too damped to count as a plasmon. The lowest zero that is sharp, or has little loss, is the plasmon at 12.62 eV.", "The mean ε₂ of the transitions between bands is already over 1 at 0.3 eV, the lowest energy that is looked at, so no onset is given. A clear window, in which it stays under 1 just above the plasmon, is looked for only where the plasmon lies under 5 eV.", "At 633 nm, by axis, ε is −4.5 + 26i across c and 4.7 + 27i along c. Depending on the polarisation, it reflects 61% across c and 56% along c, a contrast of 5 points.", "The absorption of a small sphere of it in water has no strong, clear peak between 0.5 and 5 eV, but rises to 34 μm² per μm³ by 5 eV. The sphere's plasmon needs ε₁ near −3.5 and a small ε₂.", "From 1.55 eV to 2.11 eV, ε₁ is negative for one polarisation and positive for another, and that is the widest of several such stretches. But to count as hyperbolic it has to be larger in size than ε₂ in both, and no such range is 0.05 eV wide. Within that stretch it comes nearest at 1.96 eV, where ε is −4.5 + 26i across c and 4.7 + 27i along c."]}, "run_times": {"this_property": ["r²SCAN single point with independent-particle optics (4 atoms, 968 k-points, 484-point k-mesh for the optics, 65 bands, k·p interpolation between the k-points): 41 s on 4 vCPUs (AMD EPYC)."]}}